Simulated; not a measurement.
{"film": "amorphous In–Zn oxide (In:Zn = 1:5)", "defect": "an oxygen vacancy", "method": "Plane-wave PAW DFT in VASP 6.6.1, with the potentials In_d, Ga_d_GW, Zn, O and H, at 450 eV, in a periodic amorphous cell of about 72 metal atoms, made self-consistent at the one k-point (¼, ¼, ¼). Each run begins with a rough one in PBEsol, which in a charged cell gives a BRMIX warning, as it starts from neutral atoms. Every run is a single point at a structure that r²SCAN relaxed in our DFT code, in a cell that a learned potential had quenched. A defect's structure is a minimum from a search about one site. It needn't be the lowest there, nor its charge the stable one. The cell has one defect for about 100 O, and a uniform background cancels any charge. Its O are matched to the perfect film's by the least movement, which also names any vacant site, and a distance from the defect is from the nearest of that site and its H. r²SCAN and LAK are meta-GGAs, and HSE06 is a screened hybrid. A hyperfine coupling, as ESR or ENDOR sees it, is between the cell's one unpaired electron and a nucleus, with the atoms at rest, scalar relativity and no spin–orbit coupling. It has an isotropic (Fermi contact) part and a dipolar one, and its principal values include both. The core's polarisation is included for O, and left out for the metals. The nuclear g-factors are 5.586 for ¹H, −0.758 for ¹⁷O, 1.231 for ¹¹⁵In, 1.344 for ⁶⁹Ga and 0.350 for ⁶⁷Zn, from PySCF's table. An atom's spin is that within its own sphere, so the atoms' spins add up to less than one, and H's small sphere holds only about 37% of a neutral H atom's. The spread is the share of the atoms over which the spin lies, by the participation ratio of their spins' sizes. The pattern's standard deviation is that in field of all the ESR lines together, resolved splittings included, from the couplings of all the cell's In, Ga and H, taken as those isotopes, over all directions, at a g of 2 and in a much greater field. It isn't one line's width, and where one nucleus gives most of it, ESR may see separate lines. In, Ga and Zn count as bonded to O within 2.65, 2.35 and 2.5 Å, and to H within 2.45, 2.2 and 2.25, and H to O within 1.3.", "film's_making": "The film is modelled by 6 cubic, periodic and stoichiometric cells of 150 atoms, with no surface and no hydrogen of their own. A learned potential cooled each from a melt, at 30 K/ps from 1,900 to 700 K, at no pressure. Most compositions were cooled more slowly, but those like this one then tend to crystallise. 2 more of this film's cells were dropped for beginning to crystallise. r²SCAN relaxed the cells to zero pressure, though a cube keeps a shear stress of about 1 GPa, and aged them: it put a vacancy (neutral, and +2) or a proton at each O, or a hydride beside each metal atom, relaxed, undid that and relaxed again, and kept any form that was over 0.04 eV lower with no O–O or metal–metal bond. A wider search can still find lower ones. A sputtered or ALD film isn't made so, and its structure may differ.", "known_errors": "Such a form is almost never the stable one, and many sites have none. Of about 2,100, 99% lay over the mean of the two neighbouring charges in HSE06, and a neutral H atom by 1.7 to 3.2 eV. In eight small radicals in r²SCAN, each element's largest principal values were on average within 3% of those of PySCF with all electrons. In another, whose spin lies in a p orbital of O, r²SCAN's isotropic part there was 50% too large, and HSE06's 4%. At a Zn with spin in its d shell, the core's term that is left out can exceed the isotropic coupling. In six defects' cells in r²SCAN, four k-points moved the largest isotropic coupling by at most 3%, though in three the gap closed, so a larger cell, which wasn't tried, might not hold the electron so. LAK's and HSE06's values are at r²SCAN's structure, and would differ at their own. No second code has repeated a film.", "lab_check": "Against the largest principal values at ten nuclei, of interstitial Zn in ZnSe, H in CaF₂, muonium in MgO and the radicals ZnH, GaO and InO, HSE06's median miss was 5%, with eight within 30%, which passes our bars of 15% and three quarters. r²SCAN's was 5%, and LAK's 6%. But the only Ga and In among them, in GaO and InO, were 46 and 68% too small in HSE06, 30 and 44% in r²SCAN, and 10 and 12% in LAK. We found no measured coupling of a vacancy, or in a film.", "series": "Hyperfine couplings: oxygen vacancies in amorphous In–Zn oxide (In:Zn = 1:5)", "cell": {"name": "cell 3, site 78", "atoms_with_no_defect": "In12 Zn60 O78", "side_Å": 12.24, "film's_density_g/cm³": 5.92}, "charge": "+1", "metals_about_the_vacant_site_in_the_perfect_film": "InZn3", "atoms_within_4_Å_of_the_defect_or_described_below,_by_their_numbers_in_this_cell,_xyz_in_Å": "the vacant site: 0.00 0.00 0.00; Zn 62: 0.09 1.96 0.27; In 7: 1.88 -0.43 -0.52; Zn 54: -0.63 -0.65 2.09; Zn 27: -1.38 -0.63 -1.88; O 80: 2.46 -0.35 1.52; O 77: -0.12 -2.53 1.73; O 115: 1.65 0.25 -2.61; O 131: 1.78 -2.41 -0.96; O 118: 0.21 2.87 -1.42; O 128: -0.81 2.54 1.86; O 137: -2.56 -0.53 2.09; O 114: 1.97 2.67 0.64; O 86: -0.58 -2.09 -2.69; O 111: -1.14 0.83 -3.16; O 91: -3.18 -0.15 -1.47; Zn 65: 0.51 1.83 -3.03; Zn 29: 1.42 -3.20 0.76; O 88: 0.38 -0.09 3.59; Zn 12: -3.59 -0.29 0.41; Zn 35: -1.76 -3.22 1.05; O 82: 3.83 0.43 -0.72; Zn 44: 1.15 -1.39 -3.57", "electrons": "one more than O²⁻, OH⁻, H⁻ and H₂ need", "spin's_spread": {"r²SCAN": 0.098, "LAK": 0.094, "HSE06": 0.082}, "atom_with_the_most_spin_in_its_sphere": {"r²SCAN": "In 7", "LAK": "In 7", "HSE06": "In 7"}, "nuclei,_which_are_any_H_and_the_atoms_with_the_most_spin_or_contact_density": [{"nucleus": "¹¹⁵In of atom 7", "neighbours": "O at 2.03, 2.12, 2.14 and 2.21 Å; nearest metal Zn at 3.01 Å", "from_the_defect_Å": 1.99, "in_the_perfect_film": "O at 2.02, 2.11, 2.17, 2.24 and 2.25 Å; nearest metal Zn at 3.02 Å", "moved_from_there_Å": 0.17, "spin_in_s,_p_and_d": {"r²SCAN": "0.034 0.041 0.009", "LAK": "0.034 0.045 0.008", "HSE06": "0.042 0.044 0.010"}, "isotropic_coupling_MHz": {"r²SCAN": 1004, "LAK": 975, "HSE06": 1142}, "principal_values_MHz": {"r²SCAN": [954, 956, 1100], "LAK": [921, 924, 1081], "HSE06": [1087, 1089, 1251]}}, {"nucleus": "¹⁷O of atom 80", "neighbours_(and_how_many_O_each_metal_has)": "In at 2.12 Å (4 O), In at 2.13 Å (6 O), In at 2.15 Å (5 O)", "from_the_defect_Å": 2.91, "in_the_perfect_film": "In at 2.18 Å (6 O), In at 2.18 Å (5 O), Zn at 2.19 Å (4 O), In at 2.24 Å (5 O)", "moved_from_there_Å": 0.62, "spin_in_s,_p_and_d": {"r²SCAN": "0.005 0.069 0.000", "LAK": "0.005 0.070 0.000", "HSE06": "0.005 0.070 0.000"}, "isotropic_coupling_MHz": {"r²SCAN": -40.2, "LAK": -42.4, "HSE06": -42.8}, "principal_values_MHz": {"r²SCAN": [-26.9, -27.4, -66.4], "LAK": [-29.8, -30.2, -67.1], "HSE06": [-28.8, -29.3, -70.2]}}, {"nucleus": "⁶⁷Zn of atom 62", "neighbours": "O at 1.92, 1.92 and 2.04 Å; nearest metal Zn at 2.69 Å", "from_the_defect_Å": 1.98, "in_the_perfect_film": "O at 1.94, 1.95, 1.98 and 2.08 Å; nearest metal Zn at 2.69 Å", "moved_from_there_Å": 0.09, "spin_in_s,_p_and_d": {"r²SCAN": "0.019 0.033 0.011", "LAK": "0.019 0.035 0.012", "HSE06": "0.021 0.034 0.009"}, "isotropic_coupling_MHz": {"r²SCAN": 83, "LAK": 79, "HSE06": 87}, "principal_values_MHz": {"r²SCAN": [75, 79, 97], "LAK": [69, 73, 94], "HSE06": [78, 82, 101]}}, {"nucleus": "¹⁷O of atom 115", "neighbours_(and_how_many_O_each_metal_has)": "Zn at 1.96 Å (4 O), Zn at 1.98 Å (4 O), Zn at 1.99 Å (4 O), In at 2.21 Å (4 O)", "from_the_defect_Å": 3.1, "in_the_perfect_film": "Zn at 1.96 Å (4 O), Zn at 1.96 Å (4 O), Zn at 2.00 Å (4 O), In at 2.25 Å (5 O)", "moved_from_there_Å": 0.04, "spin_in_s,_p_and_d": {"r²SCAN": "0.004 0.045 0.000", "LAK": "0.004 0.046 0.000", "HSE06": "0.004 0.046 0.000"}, "isotropic_coupling_MHz": {"r²SCAN": -30.3, "LAK": -31.8, "HSE06": -33.8}, "principal_values_MHz": {"r²SCAN": [-21.6, -21.7, -47.7], "LAK": [-23.4, -23.5, -48.7], "HSE06": [-24.7, -24.7, -52.1]}}, {"nucleus": "⁶⁷Zn of atom 54", "neighbours": "O at 1.89, 1.94 and 1.97 Å; nearest metal Zn at 3.00 Å", "from_the_defect_Å": 2.28, "in_the_perfect_film": "O at 1.96, 2.00, 2.01 and 2.03 Å; nearest metal Zn at 2.98 Å", "moved_from_there_Å": 0.24, "spin_in_s,_p_and_d": {"r²SCAN": "0.005 0.010 0.006", "LAK": "0.003 0.009 0.008", "HSE06": "0.006 0.010 0.005"}, "isotropic_coupling_MHz": {"r²SCAN": 23.8, "LAK": 14.6, "HSE06": 25.8}, "principal_values_MHz": {"r²SCAN": [20.8, 21.7, 28.9], "LAK": [11.2, 12.2, 20.3], "HSE06": [22.9, 23.6, 30.9]}}, {"nucleus": "⁶⁷Zn of atom 27", "neighbours": "O at 1.86, 1.90 and 1.95 Å; nearest metal Zn at 2.68 Å", "from_the_defect_Å": 2.42, "in_the_perfect_film": "O at 1.93, 2.00, 2.01 and 2.03 Å; nearest metal Zn at 2.74 Å", "moved_from_there_Å": 0.41, "spin_in_s,_p_and_d": {"r²SCAN": "0.003 0.010 0.007", "LAK": "0.000 0.009 0.009", "HSE06": "0.003 0.010 0.006"}, "isotropic_coupling_MHz": {"r²SCAN": 10.6, "LAK": 1.4, "HSE06": 13.1}, "principal_values_MHz": {"r²SCAN": [7.2, 9.1, 15.5], "LAK": [-0.3, -2.5, 6.9], "HSE06": [9.9, 11.4, 18.1]}}], "ESR_pattern's_standard_deviation_mT": {"whole": {"r²SCAN": 103.3, "LAK": 100.5, "HSE06": 117.6}, "without_the_nucleus_that_adds_most": {"r²SCAN": 5.0, "LAK": 4.4, "HSE06": 5.4}}, "run_times": ["r²SCAN single point with spin, and hyperfine couplings, in VASP (149 atoms): 1,687 s on 16 vCPUs (Intel Xeon).", "LAK single point with spin, and hyperfine couplings, in VASP (149 atoms): 1,891 s on 16 vCPUs (AMD EPYC).", "HSE06 single point with spin, and hyperfine couplings, in VASP (149 atoms): 3,314 s on 32 vCPUs (Intel Xeon)."]}